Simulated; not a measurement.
{"formula": "La4Pd12Al", "space_group": "Im-3m", "property": "optical response and colour of a metal", "method": {"name": "r²SCAN", "program": "dft", "known_error": "In our tests on 21 metals, its reflectance near 633 nm missed the measured one by 4 percentage points in the median, but by 19 to 28 in copper, TiN and AuAl₂, and in an earlier test by 38 in VN."}, "notes": ["The spectrum is that of independent particles, without local fields or spin–orbit coupling. The free electrons' damping isn't calculated, but taken as 0.1 eV. The transitions between bands are smeared by 0.1 eV, and their lifetimes, which would smooth peaks and dips, are left out.", "A reflectance is a flat surface's at normal incidence, and the colour is that of its mirror reflection in daylight. They and ε are means over polarisations. The film is free-standing and has that mean ε, and the sunlight is AM1.5G. The sphere is far smaller than the wavelength, and a value for a range is a mean over photon energy. The dip is the lowest clear local minimum from 390 to 750 nm, and its place is only rough.", "r²SCAN misplaces the f levels of La, so the transitions from or to them are unreliable.", "The lowest plasmon is taken as the first energy at which ε₁ rises through zero with an ε₂ under 2, or under 5 if that zero is sharp. The strongest peak of energy loss can lie far higher. Over 8 eV ε₁ often grazes zero, so the plasmon can be many eV wide, and another zero could have counted. Its energy hasn't been tested against measurement."], "structure": {"cell": {"a": 8.597}, "sites": [["La", "8c", 0.25, 0.25, 0.25], ["Pd", "12d", 0.25, 0, 0.5], ["Pd", "12e", 0.2871, 0, 0], ["Al", "2a", 0, 0, 0]], "relaxed_in": "r²SCAN", "starting_structure": "a guess, made by putting other elements into another crystal's structure, and relaxing or resizing it with learned potentials"}, "values": {"unscreened_plasma_energy_of_free_electrons_eV": 3.13, "lowest_plasmon_eV": 10.55, "interband_onset_eV": null, "reflectance_percent": {"450 nm": 48, "550 nm": 48, "633 nm": 44, "650 nm": 44}, "permittivity_at_633_nm": {"ε1": 9.3, "ε2": 16}, "dip_in_reflectance": {"wavelength_nm": 660, "reflectance_percent": 44}, "interband_ε2": {"0.5 eV": 37, "0.75 eV": 26, "1 eV": 29, "1.25 eV": 23, "1.5 eV": 18, "2 eV": 16, "3 eV": 16, "5 eV": 9.4}, "colour_CIELAB": {"L*": 75, "a*": -3, "b*": 0, "C*": 3}, "sunlight_absorbed_by_an_opaque_piece_percent": 50, "daylight_through_a_10_nm_film_percent": 24, "absorption_of_a_small_sphere_in_water_um2_per_um3": {"400 to 700 nm": 12, "700 to 1350 nm": 5.9}, "mean_interband_ε2_from_800_to_2500_nm": 26}, "ground_state": {"method": "r²SCAN", "program": "dft", "energy_above_hull_meV_per_atom": 0, "magnetic_order": "none"}, "notes_on_the_results": {"notes": ["The mean ε₁ first rises through zero at 0.69 eV, but with an ε₂ of 31 that is too damped to count as a plasmon. The lowest zero that is sharp, or has little loss, is the plasmon at 10.55 eV.", "Up to 8 eV, the mean ε₂ of the transitions between bands has a local peak of 20 at 2.4 eV. It is already over 1 at 0.3 eV, the lowest energy that is looked at, so no onset is given. A clear window, in which it stays under 1 just above the plasmon, is looked for only where the plasmon lies under 5 eV.", "The absorption of a small sphere of it in water has no strong, clear peak between 0.5 and 5 eV, but rises to 56 μm² per μm³ by 5 eV. The sphere's plasmon needs ε₁ near −3.5 and a small ε₂."]}, "run_times": {"this_property": ["r²SCAN single point with independent-particle optics (17 atoms, 6×6×6 k-mesh, 333 bands, k·p interpolation between the k-points): 3.8 min on 4 vCPUs (AMD EPYC)."]}}